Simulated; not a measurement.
{"formula": "V5WRu6", "space_group": "P2/m", "property": "Mössbauer parameters", "of": {"nucleus": "99Ru"}, "method": {"name": "r²SCAN", "program": "dft", "known_error": "In our tests its isomer shifts missed 11 measured ones by 0.06 mm/s on average, of a range of 1.9."}, "notes": ["The parameters are for atoms at rest. Velocities are for the γ ray of 89.4 keV. The coupling is eQVzz, for the excited level's tabulated quadrupole moment Q of +231 mb (Stone, IAEA, INDC(NDS)-0833, 2021). A site's number counts its element's sites in the structure's order.", "The hyperfine field rests on the calculated magnetic order, leaves out its orbital and dipolar parts, which can be as large, and isn't given as a value. In our tests on two oxides, with parallel spins, it was 0.9 and 2.9 times the measured one.", "The isomer shift is against Ru metal, from the density at the nucleus by a straight line that is fitted to the measured shifts of 11 sites. Four of those are complex ions, which we calculated in salts of our own choice. We haven't compared this nucleus's calculated couplings with measured ones.", "Spin–orbit coupling is left out, which can move the gradients at and beside W. In our tests it moved some heavy elements' by next to nothing, and Bi's in Bi₂Se₃ by over half.", "The gradients are those of the magnetic state, whose order, uneven filling of the orbitals or slight distortion can give a site a gradient or an asymmetry that the structure's symmetry forbids.", "The remaining notes are on the crystal's structure and ground state.", "r²SCAN can give a metal moments that are too large, or that the real one lacks, and can choose the wrong order."], "values": {"sites": {"Ru1": {"isomer_shift_mm_per_s": 0.16, "quadrupole_coupling_mm_per_s": 0.53, "Vzz_1e21_V_per_m2": 6.79, "asymmetry": 0.66, "Vzz_axis": "at 42° to its shortest bond (to V)", "contact_hyperfine_field_T": null}, "Ru2": {"isomer_shift_mm_per_s": 0.06, "quadrupole_coupling_mm_per_s": 0.11, "Vzz_1e21_V_per_m2": 1.46, "asymmetry": 0.57, "Vzz_axis": "at 75° to its shortest bond (to V)", "contact_hyperfine_field_T": null}}, "mean_isomer_shift_mm_per_s": 0.09}, "structure": {"cell": {"a": 4.396, "b": 5.819, "c": 6.554, "beta": 102.17}, "sites": [["V", "1a", 0, 0, 0], ["V", "2m", 0.301, 0, 0.6758], ["V", "2n", 0.2942, 0.5, 0.6806], ["W", "1b", 0, 0.5, 0], ["Ru", "2j", 0.5, 0.2445, 0], ["Ru", "4o", 0.2114, 0.248, 0.3508]], "relaxed_in": "r²SCAN", "starting_structure": "a calculated one from the Alexandria database"}, "ground_state": {"method": "r²SCAN", "program": "dft", "energy_above_hull_meV_per_atom": 80, "magnetic_order": "antiferromagnetic"}, "notes_on_the_results": {"notes": ["At Ru1 the calculation gives a contact hyperfine field of size 4.1 T.", "At Ru2 the calculation gives a contact hyperfine field of size 2.8 T.", "By Löwdin's projections, Ru1's d orbitals hold 7.36 electrons, and dxy + dx²−y² − (dxz + dyz)/2 − dz² is 0.00, with z along the axis of Vzz; Ru2's d orbitals hold 7.34 electrons, and dxy + dx²−y² − (dxz + dyz)/2 − dz² is −0.01, with z along the axis of Vzz. These counts move charge from anions to cations, so they compare only between sites with like neighbours, and to about 0.03 electron. A positive imbalance makes Vzz more positive, but uneven p orbitals, which aren't counted, often outweigh it."]}, "run_times": {"this_property": ["r²SCAN single point with electric field gradients, 2 runs (24 atoms, spin-polarised): 1.7 min (264 k-points) and 2.9 min (600 k-points) on 16 vCPUs (AMD EPYC).", "r²SCAN single point (24 atoms, 264 k-points, spin-polarised): 2.1 min on 16 vCPUs (AMD EPYC).", "Together these used 1.8 vCPU-hours."]}}